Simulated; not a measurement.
{"property": "core-level binding energies and their shifts (XPS)", "surface": "bare Mo(110)", "species": "What this step leaves on the surface.", "step": "Dissociative adsorption, on bare Mo(110): SiH₄ dissociates at its bond to H", "equation": "SiH₄ → SiH₃* + H*", "notation": "A star marks what is bound to the surface.", "molecules": ["SiH₄, silane"], "structure_from": "r²SCAN+rVV10 in our DFT code relaxed it, after a search with a learned potential. In that functional the step's energy is -3.23 eV, where a negative one is downhill. That doesn't show that the step occurs, and the product may have lower forms.", "series": ["Core levels after a step on several surfaces: SiH₄ dissociates at its bond to H, changing the surface", "Core levels after a step on bare Mo(110): MH₄ dissociates at its bond to H, changing the central atom M", "Core levels after a step on bare Mo(110): SiL₄ dissociates at its bond to L, changing the ligand L", "Core levels after a step on bare Mo(110): a precursor of Si dissociates at its bond to H, changing the rest of the precursor", "Core levels after a step on bare Mo(110): SiH₄ loses one H after another, the first as it arrives from the gas, changing the number of ligands already lost"], "slab": "The slab was cut from the bulk crystal, with 4 atomic layers. The lowest 2 are held at the bulk's places. Here its cell has 64 Mo, Si and 4 H in all, on 1.12 nm², which makes 0.89 of the added species per nm².", "definition": "A binding energy is the energy that takes one electron out of that atom's core shell, with the other electrons relaxed and the nuclei held, as in the main line of an X-ray photoelectron spectrum (XPS). It counts from the Fermi level. For a shift from a gas, the clean face's work function is added. A shift is this line less the other, so that a positive one is a higher binding energy. Its initial-state part is the change in the depth of the shell's Kohn–Sham level without a hole, and its final-state part is the rest, which is negative where the hole is better screened. Satellites, multiplets and vibrations are left out.", "method": "Plane-wave PAW DFT in VASP 6.6.1, in r²SCAN, RPBE and PBEsol, all on that one structure, with a cutoff of 450 eV, real-space projectors, Gaussian smearing of 0.15 eV, a Γ-centred 3×3 mesh, and the Coulomb kernel cut off across the vacuum. The PAW files are Mo_sv, Si_GW and H. Each energy is the difference of two self-consistent total energies, with and without the hole (ΔSCF). The hole is spherical and has no spin, and the rest of the core is frozen. The runs have no spin. The electron goes to the Fermi level. Our own classical correction, for a charge and its mirror image with the calculated dipole, takes out the repulsion of the hole's periodic images. Charges are Bader's, from critic2, and count the hole's own. They're only a rough guide to a shift, since a hole makes its atom's basin swell, and the border between two atoms of one element moves easily. So a species' gain of Bader electrons overstates what the hole draws from the slab, most of all where its atom is bonded to the surface. A bond here is a distance within about 0.4 Å of the sum of two covalent radii. For H that is 0.3 Å, so a line's fragment may be named without an H that bridges to the surface.", "scale": "The calculation gives only differences, so each functional is made to match one measured line of each element, which no shift depends on: Si 2p3/2 at 107.1 eV in SiH4 gas (our estimate from the 107.3 eV that Ozaki et al., 2016 give for Si 2p, which we take for the doublet's centre); Mo 3d5/2 at 227.9 eV from the Fermi level in molybdenum (as given by the X-Ray Data Booklet).", "known_errors": "Our lab check was on faces of metals, clean and with atoms or small molecules. r²SCAN missed 19 measured shifts of the substrate's own top atoms by 0.07 eV on average, or 20% of their mean size (RPBE by 0.06 eV and PBEsol by 0.06 eV), and by 0.1 at most, and had the right sign in 15 of the 15 of 0.2 eV or more. It missed 34 binding energies by 0.20 eV on average, or 0.05% (RPBE by 0.26 eV and PBEsol by 0.27 eV), and by 0.7 at most. In a change of those from one species or surface to another it missed by 0.29 eV, or 23% of the changes' mean size. That met our own marks. It had no case like this one, with such a species on this sort of substrate, so these values' errors may be larger. On the molecules by which we chose the PAW files, r²SCAN's shifts differed on average from those of all-electron PySCF, whose whole core relaxes, by 0.18 eV for Si (7%; 6 molecules; 0.11 eV in the final-state part alone) and 0.17 eV for Mo (3%; 4 molecules; 0.04 eV in the final-state part alone). In tests on Al, Cu or Ru, a line moved by 0.02 eV on average and 0.07 at most with the holes twice as far apart, at the same coverage (6 holes, in PBEsol); by 0.01 eV on average and 0.02 at most with a finer k-mesh (6 holes, in PBEsol); by 0.04 eV on average and 0.14 at most with a cutoff of 600 eV and exact projectors (6 holes, in r²SCAN). At the top of a tall species the holes' distance moved one by 0.11 eV. No thicker slab of a metal was tested. No shift of a surface species from a free molecule was checked against measurements, and such a one also has the error of the face's vacuum level. The lines are for this coverage, and include the field of the species in the other cells. In three PBEsol tests outside metals, a quarter of the coverage moved a line by 0.14 to 0.37 eV, or 14 to 27% of the species' change to the vacuum level. A line also depends on its structure: bonds 0.02 Å shorter moved one molecule's Hf 4f by 0.22 eV.", "substrate": {"about": "Its own lines are of a hole in a supercell of 64 atoms of the bulk crystal, at the slab's calculated lattice. The scales' crystals have lattices of their own, so even a pure metal's line can differ a little from the one that sets its scale.", "binding_energy_eV": {"Mo 3d5/2": {"r²SCAN": 227.9, "RPBE": 227.9, "PBEsol": 227.9}}, "clean_face's_work_function_eV": {"r²SCAN": 4.63, "RPBE": 4.45, "PBEsol": 4.74}, "work_function_with_the_species_in_r²SCAN_eV": 4.5}, "lines": [{"line": "Si 2p3/2", "atom": "Si1", "which_is": "Si in SiH3, bonded to 3 H, and to 3 Mo of the surface", "atoms_like_it_with_itself": 1, "bond_lengths_ang": {"H": [1.48, 1.71, 1.71], "surface Mo": [2.52, 2.52, 2.55]}, "height_over_the_clean_face's_outermost_heavy_atom_ang": 1.9, "binding_energy_eV": {"r²SCAN": 99.69, "RPBE": 99.74, "PBEsol": 99.78}, "shifts": [{"from": "free SiH4's Si bonded to 4 H", "eV": {"r²SCAN": -2.77, "RPBE": -2.91, "PBEsol": -2.58}, "initial-state_part_in_r²SCAN_eV": 1.0, "final-state_part_in_r²SCAN_eV": -3.77}], "in_r²SCAN": {"bader_charge_without_and_with_the_hole_e": [1.2, 0.21], "species'_gain_of_bader_electrons_with_the_hole": 1.07, "correction_for_the_hole's_images_already_included_eV": 0.0}}, {"line": "Mo 3d5/2", "atom": "Mo2", "which_is": "surface Mo bonded to H and 10 Mo, and to Si of the species", "atoms_like_it_with_itself": 3, "bond_lengths_ang": {"H": [1.85], "Mo": "2.71 to 3.16", "species Si": [2.52]}, "height_over_the_clean_face's_outermost_heavy_atom_ang": 0.0, "binding_energy_eV": {"r²SCAN": 227.66, "RPBE": 227.65, "PBEsol": 227.64}, "shifts": [{"from": "the substrate's own line", "eV": {"r²SCAN": -0.24, "RPBE": -0.24, "PBEsol": -0.26}, "initial-state_part_in_r²SCAN_eV": -0.2, "final-state_part_in_r²SCAN_eV": -0.04}], "in_r²SCAN": {"bader_charge_without_and_with_the_hole_e": [0.12, -0.36], "range_of_the_like_atoms'_initial-state_shifts_from_this_one_eV": [0.0, 0.09], "correction_for_the_hole's_images_already_included_eV": 0.0}}, {"line": "Mo 3d5/2", "atom": "Mo3", "which_is": "surface Mo bonded to H and 10 Mo", "atoms_like_it_with_itself": 2, "bond_lengths_ang": {"H": [2.04], "Mo": "2.67 to 3.15"}, "height_over_the_clean_face's_outermost_heavy_atom_ang": 0.0, "binding_energy_eV": {"r²SCAN": 227.73, "RPBE": 227.71, "PBEsol": 227.71}, "shifts": [{"from": "the substrate's own line", "eV": {"r²SCAN": -0.17, "RPBE": -0.19, "PBEsol": -0.19}, "initial-state_part_in_r²SCAN_eV": -0.03, "final-state_part_in_r²SCAN_eV": -0.14}], "in_r²SCAN": {"bader_charge_without_and_with_the_hole_e": [0.07, -0.36], "correction_for_the_hole's_images_already_included_eV": 0.0}}], "agreement_of_the_functionals": {"shifts_whose_sign_they_agree_on": 3, "shifts_whose_sign_they_disagree_on": 0, "their_mean_span": "0.12 eV, or 12% of the shifts' mean size"}, "clean_face's_top_atoms'_binding_energies_in_r²SCAN_eV": ["Mo bonded to 10 Mo, 0.0 Å deep: 227.71", "Mo bonded to 14 Mo, 2.1 Å deep: 228.03"], "structure": {"about": "In Å, with z along the outward normal. The atoms with lines are numbered, and the rest of the species and the slab's nearest atoms follow.", "cell_ang": [[10.891, 0.0, 0.0], [-3.63, 10.268, 0.0], [0.0, 0.0, 21.0]], "atoms": ["Si1 0.00 0.00 0.00", "Mo2 -0.52 -1.57 -1.90", "Mo3 -4.16 1.01 -1.91", "H 1.60 0.60 -0.12", "H 0.02 -0.01 1.48", "H -0.03 -1.71 -0.12", "Mo 1.31 1.01 -1.90", "H -2.74 1.94 -0.77", "Mo -1.44 1.02 -1.84", "Mo -3.23 2.29 -4.06", "Mo -5.06 -0.28 -4.08", "Mo -6.85 1.01 -1.93", "Mo -1.43 -2.86 -4.10", "Mo 0.38 -0.27 -4.10", "Mo -3.24 -1.55 -1.95", "Mo 0.40 -4.15 -1.93", "Mo -5.09 3.60 -1.94", "Mo 2.25 -1.59 -1.93", "Mo 1.30 -2.84 -4.06", "Mo -5.96 2.29 -4.07", "Mo -2.33 -0.28 -4.07", "Mo -5.96 -1.55 -1.94", "Mo -2.34 3.58 -1.91", "Mo -2.34 -4.12 -1.94"]}, "run_times": ["the ground state of a slab in VASP, in PBEsol and then RPBE and then r²SCAN (69 atoms): 3,310 s on 16 vCPUs (AMD EPYC).", "a core hole of a slab in VASP, in PBEsol and then RPBE and then r²SCAN, 3 runs (69 atoms): 1,984 to 3,945 s each on 16 vCPUs (AMD EPYC, Intel Xeon)."]}